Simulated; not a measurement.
{"formula": "ZnRuCl6", "space_group": "C2/m", "property": "band gap", "method": {"name": "HSE06, without phonons or spin–orbit coupling", "program": "dft", "known_error": "In our one test on a magnet of a 4d or 5d metal HSE06's gap was about 2 eV wider than the measured one, and in 44 magnetic insulators of 3d metals it missed by 0.7 eV on average."}, "notes": ["Whether the gap is direct is judged in the zone of the magnetic cell, which is twice as large as the crystal's primitive cell and folds its bands.", "The remaining notes are on the crystal's structure and ground state.", "r²SCAN+rVV10 can choose the wrong magnetic order, or give one to a crystal that really has none."], "caution": "The crystal's structure or ground state is in some doubt; see the notes after the results.", "structure": {"cell": {"a": 6.082, "b": 10.469, "c": 6.07, "beta": 110.64}, "sites": [["Zn", "2a", 0, 0, 0], ["Ru", "2d", 0, 0.5, 0.5], ["Cl", "4i", 0.2718, 0, 0.727], ["Cl", "8j", 0.2514, 0.1533, 0.25]], "relaxed_in": "r²SCAN+rVV10", "starting_structure": "a calculated one from the Alexandria database"}, "values": {"band_gap_eV": 2.12, "gap_type": "direct", "least_direct_gap_eV": 2.12}, "ground_state": {"method": "r²SCAN+rVV10", "program": "dft", "energy_above_hull_meV_per_atom": 36, "band_gap_eV": 0.77, "magnetic_order": "antiferromagnetic"}, "notes_on_the_results": {"notes": ["The remaining notes are on the crystal's structure and ground state.", "The ground state leaves out spin–orbit coupling, which is strong on Ru, and can change or remove the moments, and with them the order and any gap."]}, "run_times": {"this_property": ["HSE06 single point with band energies (16 atoms, 18 k-points, bands at 9 k-points, spin-polarised): 67 s on 16 vCPUs (Intel Xeon)."]}}